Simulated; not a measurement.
{"material": "amorphous Si₅₁Mg₄₉ oxide", "family": "silicate glasses and oxynitrides", "design": {"base": "Si", "second": "Mg", "second_percent": 49, "third": null, "third_percent": 0, "fourth": null, "fourth_percent": 0, "nitrogen": 0}, "nominal_atomic_percent": {"Mg": 19.52, "O": 60.16, "Si": 20.32}, "method": "The learned potential PET-MAD-S 1.6 cooled 6 melts of about 98 atoms (starting temperature 3600 to 3900 K) at 78 to 86 K/ps, with its pressure corrected to DFT's, to 45% of their starting temperature, and then to 300 K in a few ps. r²SCAN+rVV10 then relaxed each glass's atoms and volume at 0 K. Springs kept the hot anions from pairing. So fast a quench leaves more disorder than a real glass has, and the composition may really crystallise or unmix. VASP then calculated the cells in r²SCAN+rVV10 at one k-point, without spin. A learned potential proposes how the ions follow a strain or a field, and directions in which it slides are pinned. That can leave one cell's modulus a fifth too high. The moduli are Voigt's averages, an upper bound. Neighbours are counted within 1.32 times the cation's usual distance to its three nearest anions, and their means are over the cations. The mean bond length averages each kind of bond's median. The formation energy is from the elements' crystals and molecules, with no correction. The electrons' responses are plain r²SCAN's. The spectrum is of independent electrons on a finer mesh, with the empty bands raised by HSE06's shift. Tauc's line is fitted where α is 30,000 to 200,000 per cm, and no gap is given where it ends well below the cells' lowest transitions. The index is at 633 nm, from ε∞ in a finite field, with that spectrum's dispersion.", "check_against_measurements": {"summary": "Against measurements on dense films and bulk glasses of oxides and oxynitrides, this method's mean error, and its root-mean-square error in a change, were: density 1% low and 5% (45 cases); Young's modulus 18% low and 21% (29 cases); index 1% high and 3% (34 cases); dielectric constant κ 3% low and 37% (76 cases); Tauc gap 13% low and 23% (31 cases, and 1 with no value). Over amorphous materials of all sorts, they were 1% high and 2% for 50 bond lengths, and 1% high and 13% for 53 coordination numbers. No formation energy or thermal conductivity was compared.", "properties": {"density": {"bar": "met", "least_change_taken_as_resolved": "12%"}, "Young's modulus": {"bar": "missed, with an error in a change of 21% (23% among films), against a bar of 11% and 64% for predicting no change", "least_change_taken_as_resolved": "26%"}, "refractive index": {"bar": "missed, with an error in a change of 4.1% among films, against a bar of 3.5% and 19% for predicting no change", "least_change_taken_as_resolved": "7%"}, "dielectric constant κ": {"bar": "missed, with an error in a change of 37% (45% among films), against a bar of 15% and 90% for predicting no change", "least_change_taken_as_resolved": "57%"}, "Tauc gap": {"bar": "missed, with an error in a change of 23%, against a bar of 9% and 39% for predicting no change", "least_change_taken_as_resolved": "26%"}, "mean bond length": {"bar": "missed, with an error in a change of 2.7% among films, against a bar of 2% and 22% for predicting no change", "least_change_taken_as_resolved": "4%"}, "mean coordination number": {"bar": "missed, with an error in a change of 13% (15% among films), against a bar of 10% and 69% for predicting no change", "least_change_taken_as_resolved": "17%"}}}, "density_g_per_cm3": {"mean": 2.765, "standard_error": 0.031, "cells": 6}, "youngs_modulus_gpa": {"mean": 93.702, "standard_error": 3.651, "cells": 6}, "refractive_index": {"mean": 1.592, "standard_error": 0.005, "cells": 4}, "static_dielectric_constant": {"mean": 6.978, "standard_error": 0.316, "cells": 4}, "tauc_gap_ev": {"mean": 5.856, "standard_error": 0.045, "cells": 4}, "mean_coordination": {"mean": 4.434, "standard_error": 0.018, "cells": 6}, "mean_bond_length_angstrom": {"mean": 1.843, "standard_error": 0.005, "cells": 6}, "formation_energy_ev_per_atom": {"mean": -2.986, "standard_error": 0.005, "cells": 6}, "neighbours": {"Mg": {"O": {"number": 4.87, "median_distance_angstrom": 2.029}}, "O": {"Mg": {"number": 1.577, "median_distance_angstrom": 2.029}, "Si": {"number": 1.358, "median_distance_angstrom": 1.627}}, "Si": {"O": {"number": 4.017, "median_distance_angstrom": 1.627}}}, "spectrum": {"note": "Near and below the gap it includes the defect states that so fast a quench leaves.", "photon_energy_ev": [4.9, 5.4, 5.9, 6.4, 6.9, 7.4, 7.9, 8.4, 8.9], "epsilon_2": [0.0, 0.002, 0.016, 0.05, 0.171, 0.304, 0.479, 0.687, 0.893]}, "notes_on_the_results": {"remarks": ["HSE06's highest filled and lowest empty levels at Γ, which may be a defect's, lie 5.40, 5.74, 5.42, 5.52 eV apart in the cells. It puts the six levels on each side of the gap 1.15 eV further apart, on average, than r²SCAN does.", "Tauc's line is fitted to the cells' mean r²SCAN spectrum of independent electrons, raised by that much, where α is 30,000 to 200,000 cm⁻¹. α first reaches 10,000 cm⁻¹ at 6.45 eV and 100,000 cm⁻¹ at 7.85 eV.", "The cells' own indices are 1.588, 1.587, 1.585, 1.607, and those cells' mean density is 2.793 g/cm³."]}, "run_times": ["melt and quench on the learned potential PET-MAD-S 1.6 (with VASP's single points, to correct its pressure), 5 runs (98 atoms): 5,030 to 7,234 s each on 4 vCPUs (AMD EPYC).", "r²SCAN+rVV10 relaxation in VASP, 6 runs (98 to 100 atoms): 209 to 387 s each on 16 vCPUs (AMD EPYC, Intel Xeon).", "r²SCAN response to a field in VASP, 4 runs (98 to 100 atoms): 460 to 897 s each on 16 vCPUs (AMD EPYC).", "r²SCAN response to a field in VASP (again, by damped steps, as the Born charges had missed their sum rule) (98 atoms): 1,022 s on 16 vCPUs (AMD EPYC).", "r²SCAN+rVV10 force constants in VASP, 4 runs (98 to 100 atoms): 351 to 596 s each on 16 vCPUs (AMD EPYC).", "r²SCAN+rVV10 elastic constants in VASP, 6 runs (98 to 100 atoms): 483 to 2,092 s each on 16 vCPUs (AMD EPYC, Intel Xeon).", "HSE06 levels in VASP, 4 runs (98 to 100 atoms): 81 to 159 s each on 16 vCPUs (AMD EPYC, Intel Xeon).", "r²SCAN optical spectrum in VASP, 4 runs (98 to 100 atoms): 279 to 637 s each on 16 vCPUs (AMD EPYC, Intel Xeon).", "melt and quench on the learned potential PET-MAD-S 1.6 (100 atoms): 4,857 s on 4 vCPUs (AMD EPYC)."]}